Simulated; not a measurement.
{"formula": "MgTi3Ir4", "space_group": "R-3m", "property": "orbital make-up of the electronic states", "method": {"name": "r²SCAN, with Löwdin's projections of the states", "program": "our DFT code", "known_error": "In our tests on 61 crystals, our DFT code and VASP agreed within 0.05 eV on a centre and 1 point on a share nine times in ten, but another choice of orbitals often changes a share by 10 to 60% of itself, and typically moves a centre by 0.1 eV, or by 0.3 for an early metal's d and 0.7 for a metal's p."}, "notes": ["Our DFT code projects the states on free atoms' orbitals, made orthogonal by Löwdin's method, and our own script averages over energy, so counts and shares are approximate.", "A shell's centre is the mean energy of the middle 80% of its filled states, over all its element's atoms, and its marks are the means around their 10% and 90% points. Its count includes its share of the bonds, so a formally empty shell has one too.", "Energies are from the Fermi level, and states are counted down to −12 eV, or −17 for Ti 3d. A shell may have gaps between its marks, so its centre is a mean and needn't be a level. Weight in a distant band can pull a mark far out, and the centre too.", "Densities of states are of both spins, and are converged to about 5%, except beside narrow peaks and in dips. Those at the Fermi level are averaged over about 0.1 eV, so beside a steep edge they take in its tail.", "The rest of the states lies in shells that aren't named, such as most elements' outer s, or in no orbital, as between the atoms. Most metals' empty p shells aren't projected on, so their neighbours' counts and shares take in part of that weight.", "These states are calculated without spin–orbit coupling, which would split Ir 5d.", "The remaining notes are on the crystal's structure and ground state.", "The magnetic orders were compared without spin–orbit coupling, which is strong on Ir, and can change which is lowest."], "caution": "The crystal's structure or ground state is in some doubt; see the notes after the results.", "structure": {"cell": {"a": 4.386, "c": 21.456}, "sites": [["Mg", "3a", 0, 0, 0], ["Ti", "3b", 0, 0, 0.5], ["Ti", "6c", 0, 0, 0.2528], ["Ir", "6c", 0, 0, 0.1287], ["Ir", "6c", 0, 0, 0.3783]], "relaxed_in": "r²SCAN", "starting_structure": "a calculated one from the Alexandria database"}, "values": {"filled_shells": {"Ti 3d": {"electrons_per_atom": 2.8, "centre_eV": -3.42, "lower_mark_eV": -5.7, "upper_mark_eV": -0.7}, "Ir 5d": {"electrons_per_atom": 8.1, "centre_eV": -3.86, "lower_mark_eV": -5.6, "upper_mark_eV": -2.1}}, "states_at_the_fermi_level_per_eV_per_atom": 0.74, "mean_states_per_eV_per_atom_in_ranges_from_the_fermi_level": {"−1.5 to 0 eV": 0.29, "−0.3 to 0 eV": 0.63, "0 to 0.3 eV": 1.0, "0 to 1.5 eV": 1.42}, "shares_at_the_fermi_level_percent": {"Ti 3d": 52, "Ir 5d": 38, "the rest": 10}, "states_at_the_fermi_level_per_eV_per_atom_of_its_element": {"Ti 3d": 1.01, "Ir 5d": 0.56}}, "ground_state": {"method": "r²SCAN", "program": "our DFT code", "energy_above_hull_meV_per_atom": 56, "magnetic_order": "ferromagnetic"}, "notes_on_the_results": {"notes": ["Within 1.5 eV of the Fermi level the density of states, per eV and atom and averaged over about 0.1 eV, is highest (1.70) at +1.05 eV. Within 1.5 eV of the Fermi level it is lowest (0.063) at −0.70 eV.", "The remaining notes are on the crystal's structure and ground state.", "DFT often gives a metal weak moments that the real one lacks, so this one's may not be real."]}, "run_times": {"this_property": ["Our DFT code, r²SCAN single point with density of states (8 atoms, 10×10×10 k-mesh, 18×18×18 k-mesh for the density of states, spin-polarised): 42 s on 16 vCPUs (AMD EPYC)."]}}